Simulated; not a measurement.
{"formula": "Ca2Cr2O7", "space_group": "P-1", "property": "effective masses", "method": {"name": "r²SCAN+U without spin–orbit coupling or phonons, as the bare bands' conductivity masses, averaged over each edge's carriers at 300 K", "program": "The DFT code and BoltzTraP2 26.3.1"}, "notes": ["A carrier's mass is the harmonic mean over directions.", "The distance to the next band is the least at one k-point, among the states within 0.1 eV of the edge.", "A density-of-states mass is that of one band with both spins which would hold as many carriers.", "The moments are held in their order, which a real crystal may have lost at 300 K. Another order, even of nearly the same energy, can halve or double a heavy mass.", "These masses can depend strongly on the U, and with the same U two codes differed by a quarter in one of our tests. Real carriers in such a crystal may hop as small polarons, which are left out.", "Coordinates of k are in the reciprocal axes of the conventional cell.", "The remaining notes are on the crystal's structure and ground state.", "r²SCAN+U can choose the wrong magnetic order, or give one to a crystal that really has none."], "caution": "Some of these results are doubtful; see the notes after them.", "structure": {"cell": {"a": 6.655, "b": 6.903, "c": 6.964, "alpha": 86, "beta": 62.92, "gamma": 83.82}, "sites": [["Ca", "2i", 0.2273, 0.4222, 0.2371], ["Ca", "2i", 0.2418, 0.8399, 0.8256], ["Cr", "2i", 0.2239, 0.934, 0.349], ["Cr", "2i", 0.3055, 0.3375, 0.7309], ["O", "2i", 0.0277, 0.8946, 0.6309], ["O", "2i", 0.1429, 0.1792, 0.9186], ["O", "2i", 0.1575, 0.4502, 0.6074], ["O", "2i", 0.2374, 0.7748, 0.1827], ["O", "2i", 0.3712, 0.5066, 0.8578], ["O", "2i", 0.3919, 0.1198, 0.2517], ["O", "2i", 0.4476, 0.7911, 0.4348]], "relaxed_in": "r²SCAN+U (U = 1 eV on Cr)", "starting_structure": "a guess, made by putting other elements into another crystal's structure, and relaxing or resizing it with learned potentials"}, "values": {"electron_mass_mₑ": 6.8, "electron_masses_by_direction_mₑ": {"at 5° from a": 3.2, "at 18° from b": 11, "at 18° from the normal to the ab plane": 28}, "electron_density_of_states_mass_mₑ": 5.6, "effective_density_of_conduction_states_at_300_K_per_cm3": 3.3e+20, "conduction_bottom_at": "near k = (0.01, −0.11, 0.39)", "distance_to_the_next_conduction_band_of_its_spin_eV": 0.11, "distance_to_the_conduction_bottom_of_the_other_spin_eV": 0.94, "hole_mass_mₑ": 4.4, "hole_masses_by_direction_mₑ": {"at 10° from c": 2.8, "at 11° from [110]": 4.5, "at 22° from [1−10]": 11}, "hole_density_of_states_mass_mₑ": 2.9, "effective_density_of_valence_states_at_300_K_per_cm3": 1.2e+20, "valence_top_at": "zone-boundary point k = (0.5, 0.5, 0.5)", "distance_to_the_next_valence_band_of_its_spin_eV": 0.01, "distance_to_the_valence_top_of_the_other_spin_eV": 2.14}, "ground_state": {"method": "r²SCAN+U", "program": "dft", "energy_above_hull_meV_per_atom": 55, "magnetic_order": "ferromagnetic", "kind_of_order_is_decided_in_this_method": false}, "notes_on_the_results": {"notes": ["The gap of these bands, 0.19 eV, is well under HSE06's, 1.80, but HSE06 can overstate the gaps of such compounds, so either may be the nearer.", "The real crystal may be a metal, without these band edges.", "The remaining notes are on the crystal's structure and ground state.", "The magnetic order is undecided, since the lowest states are too close to rank with confidence.", "The gap depends on the order: in r²SCAN+U and on the same k-points, another state, with opposed spins and no net moment, has a gap that is 0.12 eV wider.", "In our tests on oxides of tetravalent or pentavalent Cr, so narrow a gap in r²SCAN with a U was typically a quarter of HSE06's. So it may be several times too narrow, though the only one that we could set against measurement was too wide."], "on_the_method": {"known_error": "We have no test on magnets or on bands as narrow as its electrons' and holes', whose masses depend strongly on the functional and the U, and whose real carriers often hop as small polarons."}}, "run_times": {"this_property": ["r²SCAN+U single point with band energies, 6 runs (22 atoms, 168 k-points, spin-polarised): from 34 s (bands at 1 k-point) to 99 s (bands at 320 k-points) on 16 vCPUs (AMD EPYC), summing to 6.8 min.", "BoltzTraP2, band interpolation and Boltzmann transport (22 atoms, 5 bands, 372 irreducible k-points): 6 s on 4 vCPUs (Intel Xeon).", "Together these used 1.8 vCPU-hours."]}}